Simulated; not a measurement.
{"material": "amorphous Hf₅₈Al₄₂ oxynitride with 50% N", "family": "amorphous high-κ oxides", "design": {"base": "Hf", "second": "Al", "second_percent": 42, "third": null, "third_percent": 0, "fourth": null, "fourth_percent": 0, "nitrogen": 50}, "nominal_atomic_percent": {"Al": 17.27, "Hf": 23.85, "N": 29.44, "O": 29.44}, "method": "One cell of this glass, which learned potentials quenched from the melt and DFT then relaxed. One cell's values scatter about the glass's. Springs kept the hot anions from pairing. So fast a quench leaves more disorder than a real glass has, and the composition may really crystallise or unmix. VASP then calculated the cells in r²SCAN+rVV10 at one k-point, without spin. A cell counts as relaxed if no force is over 0.15 eV/Å. A learned potential proposes how the ions follow a strain or a field, and directions in which it slides are pinned. That can leave one cell's modulus a fifth too high. The moduli are Voigt's averages, an upper bound. Neighbours are counted within 1.32 times the cation's usual distance to its three nearest anions, and their means are over the cations. The mean bond length averages each kind of bond's median. The formation energy is from the elements' crystals and molecules, whose runs had their own cutoff and k-meshes, with no correction. The electrons' responses are plain r²SCAN's. The spectrum is of independent electrons on a finer mesh, with the empty bands raised by HSE06's shift. Tauc's line is fitted where α is 30,000 to 200,000 per cm, and no gap is given where it ends well below the cells' lowest transitions. The index is at 633 nm, from ε∞ in a finite field, with that spectrum's dispersion.", "check_against_measurements": {"summary": "Against measurements on dense films and bulk glasses of oxides and oxynitrides, this method's mean error, and its root-mean-square error in a change, were: density 1% low and 5% (45 cases); Young's modulus 18% low and 21% (29 cases); index 1% high and 3% (34 cases); dielectric constant κ 3% low and 37% (76 cases); Tauc gap 13% low and 23% (31 cases, and 1 with no value). Over amorphous materials of all sorts, they were 1% high and 2% for 50 bond lengths, and 1% high and 13% for 53 coordination numbers. No formation energy or thermal conductivity was compared.", "properties": {"density": {"bar": "met", "least_change_taken_as_resolved": "12%"}, "Young's modulus": {"bar": "missed, with an error in a change of 21% (23% among films), against a bar of 11% and 64% for predicting no change", "least_change_taken_as_resolved": "26%"}, "refractive index": {"bar": "missed, with an error in a change of 4.1% among films, against a bar of 3.5% and 19% for predicting no change", "least_change_taken_as_resolved": "7%"}, "dielectric constant κ": {"bar": "missed, with an error in a change of 37% (45% among films), against a bar of 15% and 90% for predicting no change", "least_change_taken_as_resolved": "57%"}, "Tauc gap": {"bar": "missed, with an error in a change of 23%, against a bar of 9% and 39% for predicting no change", "least_change_taken_as_resolved": "26%"}, "mean bond length": {"bar": "missed, with an error in a change of 2.7% among films, against a bar of 2% and 22% for predicting no change", "least_change_taken_as_resolved": "4%"}, "mean coordination number": {"bar": "missed, with an error in a change of 13% (15% among films), against a bar of 10% and 69% for predicting no change", "least_change_taken_as_resolved": "17%"}}}, "atoms_in_the_cell": {"Al": 17, "Hf": 24, "N": 29, "O": 30}, "density_g_per_cm3": 7.661, "youngs_modulus_gpa": 175.82, "mean_coordination": 5.146, "mean_bond_length_angstrom": 2.033, "formation_energy_ev_per_atom": -2.52, "static_dielectric_constant": 17.881, "refractive_index": 2.27, "tauc_gap_ev": 3.556, "bulk_modulus_gpa": 145.309, "shear_modulus_gpa": 67.71, "electronic_dielectric_constant": 4.888, "hse06_gap_between_levels_at_gamma_ev": 3.809, "failures": [], "structure_from_the_learned_potential": {"cubic_cell_side_angstrom": 10.697, "positions_angstrom": {"Al": [[5.307, 0.936, 4.697], [0.416, 0.823, 9.304], [10.391, 8.516, 9.934], [9.135, 7.976, 7.697], [1.144, 3.39, 1.85], [8.571, 7.202, 5.234], [2.869, 10.189, 5.374], [7.992, 1.525, 9.619], [1.797, 0.643, 3.034], [3.807, 6.884, 3.234], [9.973, 3.072, 8.713], [5.614, 8.539, 5.506], [0.117, 5.804, 7.21], [5.211, 3.833, 6.625], [9.769, 2.437, 3.725], [2.027, 9.442, 7.931], [0.212, 2.778, 6.193]], "Hf": [[5.261, 3.396, 9.585], [6.972, 9.228, 10.418], [7.35, 9.46, 2.757], [3.404, 3.012, 4.519], [6.215, 6.844, 7.926], [3.81, 7.906, 10.418], [4.035, 4.011, 1.677], [8.773, 10.535, 5.313], [6.829, 4.447, 3.532], [6.142, 6.269, 0.956], [6.32, 1.722, 1.818], [4.114, 9.771, 2.495], [0.735, 8.217, 5.071], [1.137, 8.527, 1.95], [9.201, 6.62, 1.931], [8.935, 3.692, 0.877], [0.998, 5.59, 10.396], [7.91, 4.396, 7.054], [9.593, 0.526, 1.477], [5.852, 0.218, 7.434], [3.799, 0.543, 10.433], [2.673, 2.05, 7.796], [3.047, 6.359, 6.263], [0.713, 5.391, 3.803]], "N": [[5.858, 0.136, 3.134], [10.498, 4.727, 1.893], [10.683, 7.377, 3.21], [2.345, 4.016, 3.099], [8.072, 6.593, 6.999], [0.07, 7.23, 0.512], [9.609, 8.812, 6.095], [2.251, 8.37, 6.481], [5.791, 7.498, 9.841], [6.849, 3.981, 5.487], [0.491, 2.022, 7.9], [3.357, 0.868, 4.052], [1.54, 9.686, 3.884], [7.609, 7.956, 1.351], [4.859, 4.95, 0.067], [5.287, 2.997, 3.204], [0.404, 1.785, 2.507], [5.007, 9.708, 0.635], [4.656, 1.244, 8.724], [9.725, 1.682, 10.299], [7.736, 5.167, 1.308], [5.177, 5.727, 2.722], [3.096, 7.823, 1.729], [4.562, 2.216, 0.688], [2.348, 6.567, 4.389], [8.25, 2.681, 2.627], [9.059, 10.346, 3.351], [6.199, 4.729, 8.101], [7.634, 0.104, 0.995]], "O": [[0.491, 9.76, 8.827], [2.065, 1.267, 9.721], [7.225, 0.119, 8.935], [10.654, 9.761, 0.67], [7.272, 8.533, 4.721], [4.675, 8.32, 3.903], [10.44, 6.339, 5.56], [10.499, 3.771, 4.646], [4.992, 7.044, 6.345], [7.113, 2.716, 10.603], [3.152, 9.394, 9.293], [10.019, 4.204, 7.183], [8.263, 6.116, 3.835], [8.705, 8.626, 9.299], [2.488, 10.615, 1.527], [2.435, 0.198, 6.958], [6.305, 8.925, 7.303], [10.539, 7.089, 8.403], [4.064, 4.645, 5.563], [2.081, 4.023, 0.475], [8.276, 2.646, 8.208], [1.756, 5.35, 7.322], [2.497, 6.64, 9.675], [10.073, 4.43, 9.833], [9.859, 1.531, 5.32], [3.903, 3.638, 8.049], [1.974, 2.739, 5.916], [4.705, 10.11, 5.75], [6.966, 0.661, 5.76], [4.813, 2.094, 6.059]]}}, "structure_relaxed_by_dft": {"cubic_cell_side_angstrom": 10.685, "positions_angstrom": {"Al": [[5.316, 0.974, 4.665], [0.406, 0.829, 9.299], [10.38, 8.516, 9.92], [9.133, 7.975, 7.69], [1.145, 3.391, 1.855], [8.583, 7.198, 5.23], [2.874, 10.166, 5.367], [7.971, 1.52, 9.611], [1.799, 0.645, 3.036], [3.804, 6.855, 3.252], [9.95, 3.064, 8.7], [5.609, 8.536, 5.507], [0.108, 5.79, 7.214], [5.214, 3.833, 6.628], [9.758, 2.411, 3.731], [2.021, 9.435, 7.917], [0.2, 2.769, 6.185]], "Hf": [[5.25, 3.407, 9.572], [6.951, 9.228, 10.384], [7.341, 9.436, 2.75], [3.399, 3.01, 4.53], [6.222, 6.855, 7.918], [3.804, 7.893, 10.405], [4.015, 3.997, 1.664], [8.751, 10.502, 5.302], [6.824, 4.421, 3.527], [6.133, 6.27, 0.97], [6.313, 1.702, 1.807], [4.103, 9.753, 2.51], [0.754, 8.2, 5.063], [1.145, 8.536, 1.937], [9.198, 6.621, 1.921], [8.929, 3.677, 0.864], [0.988, 5.589, 10.396], [7.906, 4.399, 7.044], [9.575, 0.539, 1.477], [5.824, 0.249, 7.393], [3.777, 0.536, 10.424], [2.666, 2.047, 7.787], [3.05, 6.338, 6.287], [0.7, 5.39, 3.812]], "N": [[5.846, 0.118, 3.119], [10.504, 4.738, 1.864], [10.682, 7.375, 3.207], [2.346, 4.012, 3.107], [8.08, 6.588, 6.992], [0.079, 7.248, 0.518], [9.618, 8.793, 6.081], [2.279, 8.363, 6.47], [5.776, 7.499, 9.827], [6.833, 3.985, 5.485], [0.477, 2.01, 7.885], [3.358, 0.878, 4.049], [1.579, 9.663, 3.875], [7.598, 7.94, 1.337], [4.83, 4.963, 0.069], [5.3, 2.962, 3.231], [0.411, 1.783, 2.51], [4.984, 9.685, 0.632], [4.63, 1.252, 8.714], [9.706, 1.699, 10.283], [7.732, 5.159, 1.301], [5.18, 5.697, 2.732], [3.097, 7.792, 1.741], [4.56, 2.211, 0.695], [2.342, 6.542, 4.414], [8.257, 2.658, 2.614], [9.06, 10.327, 3.341], [6.191, 4.74, 8.094], [7.621, 0.099, 0.981]], "O": [[0.483, 9.756, 8.811], [2.054, 1.277, 9.711], [7.199, 0.132, 8.905], [10.636, 9.773, 0.659], [7.279, 8.552, 4.725], [4.688, 8.294, 3.904], [10.439, 6.327, 5.561], [10.473, 3.759, 4.636], [4.99, 7.039, 6.343], [7.1, 2.716, 10.597], [3.133, 9.384, 9.286], [10.006, 4.193, 7.169], [8.271, 6.116, 3.834], [8.69, 8.623, 9.29], [2.47, 10.581, 1.525], [2.439, 0.2, 6.944], [6.309, 8.928, 7.284], [10.526, 7.078, 8.411], [4.058, 4.637, 5.57], [2.094, 4.019, 0.477], [8.248, 2.653, 8.209], [1.745, 5.337, 7.339], [2.492, 6.633, 9.659], [10.071, 4.438, 9.805], [9.853, 1.504, 5.321], [3.894, 3.647, 8.039], [1.961, 2.744, 5.914], [4.701, 10.102, 5.729], [6.959, 0.68, 5.717], [4.812, 2.083, 6.079]]}}, "run_times": ["melt and quench on the learned potential PET-MAD-S 1.6 (with VASP's single points, to correct its pressure), 6 runs (97 to 102 atoms): 5,044 to 7,190 s each on 4 vCPUs (AMD EPYC, Intel Xeon).", "r²SCAN+rVV10 relaxation in VASP, 6 runs (97 to 102 atoms): 331 to 603 s each on 16 vCPUs (AMD EPYC, Intel Xeon).", "r²SCAN response to a field in VASP, 4 runs (97 to 102 atoms): 1,028 to 1,431 s each on 16 vCPUs (AMD EPYC, Intel Xeon).", "r²SCAN+rVV10 force constants in VASP, 4 runs (97 to 102 atoms): 503 to 1,102 s each on 16 vCPUs (AMD EPYC).", "r²SCAN+rVV10 elastic constants in VASP, 6 runs (97 to 102 atoms): 693 to 1,038 s each on 16 vCPUs (AMD EPYC, Intel Xeon).", "HSE06 levels in VASP, 4 runs (97 to 102 atoms): 146 to 270 s each on 16 vCPUs (AMD EPYC, Intel Xeon).", "r²SCAN optical spectrum in VASP, 4 runs (97 to 102 atoms): 436 to 789 s each on 16 vCPUs (AMD EPYC, Intel Xeon)."]}